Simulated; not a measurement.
{"formula": "Sn", "space_group": "Fd-3m", "property": "formation and cohesive energy", "units": {"cohesive energy": "eV per atom"}, "notes": ["The measured volume is a single paper's, mostly at room temperature, and other papers' can differ from it by 1 or 2%.", "These energies are for 0 K, without zero-point motion, and without spin–orbit coupling unless their method names it.", "The starting structure is a measured one from the Crystallography Open Database, with 2 atoms in the primitive cell.", "A method without structure_from relaxed the crystal itself. Its time sums all of its runs on this crystal, with any search of magnetic orders. A method with structure_from starts from that ground state, whose runs its time leaves out, and so does one with relaxed_again_from, which then relaxes the crystal by its own method. Runs on elements and free atoms, which many crystals share, are mostly left out too. Machines differ, so like runs' times can differ severalfold. K-points are counted before symmetry."], "calculated": {"meta-GGAs": [{"method": "r²SCAN", "program": "our DFT code", "notes": ["r²SCAN puts grey tin, the reference for Sn, too far below white tin, so a metal's formation energy can be about 0.1 eV too high for each Sn atom."], "values": {"cohesive energy": 3.26}, "volume_above_measured_percent": 3.5, "vCPU_hours": 0.044, "longest_run": "Our DFT code, r²SCAN relaxation (2 atoms, 11×11×11 k-mesh, 4 steps): 8 s on 4 vCPUs (Intel Xeon)"}, {"method": "r²SCAN", "program": "VASP 6.6.1", "notes": ["r²SCAN puts grey tin, the reference for Sn, too far below white tin, so a metal's formation energy can be about 0.1 eV too high for each Sn atom."], "values": {"cohesive energy": 3.22}, "volume_above_measured_percent": 3.8}, {"method": "r²SCAN+rVV10", "program": "our DFT code", "values": {"cohesive energy": 3.47}, "volume_above_measured_percent": 1.9, "vCPU_hours": 0.094, "longest_run": "Our DFT code, r²SCAN+rVV10 relaxation (2 atoms, 15×15×15 k-mesh, 2 steps): 32 s on 4 vCPUs (Intel Xeon)"}]}, "without_a_value": [{"methods": ["revTPSS in VASP"], "why": "Our set-up doesn't run it."}, {"methods": ["r²SCAN-L in VASP"], "why": "Our set-up doesn't run it."}]}